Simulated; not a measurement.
{"guest": "Ru", "face": "Ti₅Si₃(0001)", "about": "Ru in place of Ti, from the face inwards. That bears on whether it gathers at the face of a growing film of Ti5Si3, or is buried in it. The face was cut from the crystal with a = 7.44, c = 5.10 Å, with Si and Ti outermost. In r²SCAN+rVV10 a thinner clean slab has a lower magnetic state, which isn't used.", "method": "Plane-wave PAW DFT in VASP 6.6.1, with its usual datasets at 450 eV. rev-vdW-DF2 made the structures, from the proposals of the learned potential PET-MAD. RPBE, BEEF-vdW and r²SCAN+rVV10 are single points on those, with all lengths scaled to each one's own lattice. The face is an ideal one, in a small cell with no other defect, and energies are electronic unless they say otherwise. The slab is Ti28Si18, 12.8 Å thick with its lowest 16 atoms held, in a cell of 0.48 nm² by 26.3 Å. Its k-mesh is 3×3 for structures and 5×5 for energies, which are extrapolated from a Gaussian smearing of 0.2 eV, and have a dipole correction. The slab's runs have no spin, and each state was tested for a magnet from one start in rev-vdW-DF2. Against rev-vdW-DF2's, lengths are +1.1% in RPBE, +0.2% in BEEF-vdW, +0.0% in r²SCAN+rVV10. The guest is counted from solid Ru, and the atom that it replaces from solid Ti, which needn't be in equilibrium with this compound.", "search": "One Ti atom was replaced in each of 4 of its planes, which belong to 2 unlike sublattices. Energies are compared within each. At each site, PET-MAD relaxed 32 starts up to 1.5 Å off the site, and DFT the lowest one or two that stayed within 2.4 Å of it and left the other atoms on theirs. Any structure in which whole planes of the film had slid was set aside, even if lower, since these values are for the unfaulted film. The guest may be lower between the atoms, on top of the face, or where a neighbour has filled the site, none of which is sought here, and nor is any barrier.", "known_errors": ["Our check against measurements, mostly quoted ones, had only lone atoms in pure metals, with no halogen and only two on a lattice site. It added the interstitials' zero-point energies. For the deepest H's energy against the enthalpy of solution in the bulk, in 14 cases (H), rev-vdW-DF2 was off by a mean 0.11 eV (24% of their mean size), and by 21% in the changes between them, which met our mark. The first figure is 42% in RPBE, 52% in BEEF-vdW and 23% in r²SCAN+rVV10. For the face's state against the deepest, beside the enthalpy of segregation, in 15 cases (C, S, Si and H), rev-vdW-DF2 was off by a mean 0.29 eV (23% of their mean size), and by 56% in the changes between them, which missed our mark. The first figure is 25% in RPBE, 25% in BEEF-vdW and 30% in r²SCAN+rVV10. Those on a lattice site were off by 0.70 eV (50%) and 0.75 eV (79%), against measurements that we had marked beforehand as weak.", "In random samples, the differences between a case's states and tops moved by a mean 0.01 eV (1% of their mean size) and at most 0.10 eV, in 174 cases, with two more k-points each way in rev-vdW-DF2. Lone atoms' formation energies then moved by a mean 0.01 eV (1% of their mean size) and at most 0.14 eV, in 171 cases. The Bader charges' grid wasn't tested.", "Our DFT code, a second code with its own datasets, differed on the energies between states and tops by a mean 0.02 eV (1% of their mean size) and at most 0.14 eV, in 122 cases, and in r²SCAN+rVV10 by a mean 0.02 eV (1% of their mean size) and at most 0.15 eV, in 122 cases. It didn't repeat the formation energies.", "On lattice sites, a larger slab moved those differences in rev-vdW-DF2 by a mean 0.11 eV (13% of their mean size) and at most 0.53 eV, in 18 cases, and the formation energies by a mean 0.09 eV (5% of their mean size) and at most 0.59 eV, in 20 cases.", "Between the atoms, a larger slab moved those differences in rev-vdW-DF2 by a mean 0.08 eV (4% of their mean size) and at most 0.37 eV, in 9 cases, and the formation energies by a mean 0.05 eV (4% of their mean size) and at most 0.20 eV, in 9 cases.", "With three times the starts, on the same potential, 1 of 119 states and 1 of 15 tops were new or over 0.05 eV lower."], "sites": [{"site_under_the_outermost_atoms_Å": 0.2, "sublattice": "A", "the_guest_lies": "in the site", "formation_energy_eV": {"rev-vdW-DF2": -0.06, "RPBE": -0.08, "BEEF-vdW": -0.13, "r²SCAN+rVV10": -0.03, "range": "0.10 eV, of values near zero", "signs": "too near zero to tell"}, "energy_over_that_at_5.1_Å_eV": {"rev-vdW-DF2": -0.74, "RPBE": -0.72, "BEEF-vdW": -0.72, "r²SCAN+rVV10": -0.78, "range": "0.06 eV, 8% of their mean size", "signs": "agree"}, "in_rev-vdW-DF2": {"move_off_the_site_Å": 0.48, "height_over_the_clean_face's_outermost_atoms_Å": -0.57, "nearest_neighbours_Å": {"Si": [2.46, 2.5, 2.5, 2.94], "Ti": [2.65, 2.65, 2.99, 2.99]}, "bader_charge_e": -1.03, "largest_move_of_a_film_atom_Å": 0.12, "it_and_its_neighbours_Å": "Ru 0.00 0.00 -0.57; Si 1.44 0.00 -2.56; Si -0.15 2.43 0.01; Si -0.15 -2.43 0.01; Ti -0.65 1.60 -2.59; Ti -0.65 -1.60 -2.59; Si 2.89 0.00 -0.08; Ti -2.52 1.55 -0.20; Ti -2.52 -1.55 -0.20"}}, {"site_under_the_outermost_atoms_Å": 1.1, "sublattice": "B", "the_guest_lies": "in the site", "formation_energy_eV": {"rev-vdW-DF2": -0.16, "RPBE": -0.2, "BEEF-vdW": -0.23, "r²SCAN+rVV10": -0.17, "range": "0.07 eV, 37% of their mean size", "signs": "agree"}, "energy_over_that_at_3.8_Å_eV": {"rev-vdW-DF2": -0.06, "RPBE": -0.05, "BEEF-vdW": -0.06, "r²SCAN+rVV10": -0.01, "range": "0.05 eV, of values near zero", "signs": "too near zero to tell"}, "in_rev-vdW-DF2": {"move_off_the_site_Å": 0.15, "height_over_the_clean_face's_outermost_atoms_Å": -1.28, "nearest_neighbours_Å": {"Si": [2.45, 2.45, 2.45, 2.61, 2.61, 2.61], "Ti": [2.53]}, "bader_charge_e": -0.89, "largest_move_of_a_film_atom_Å": 0.22, "it_and_its_neighbours_Å": "Ru 0.00 0.00 -1.28; Si -2.16 -0.38 -0.17; Si 0.75 2.06 -0.17; Si 1.40 -1.68 -0.17; Ti 0.00 0.00 -3.81; Si -1.49 -1.74 -2.54; Si 2.25 -0.42 -2.54; Si -0.76 2.16 -2.54"}}, {"site_under_the_outermost_atoms_Å": 3.8, "sublattice": "B", "the_guest_lies": "in the site", "formation_energy_eV": {"rev-vdW-DF2": -0.11, "RPBE": -0.16, "BEEF-vdW": -0.17, "r²SCAN+rVV10": -0.15, "range": "0.06 eV, 41% of their mean size", "signs": "agree"}, "in_rev-vdW-DF2": {"move_off_the_site_Å": 0.02, "height_over_the_clean_face's_outermost_atoms_Å": -3.87, "nearest_neighbours_Å": {"Ti": [2.53, 2.69], "Si": [2.54, 2.54, 2.54, 2.58, 2.58, 2.58]}, "bader_charge_e": -0.92, "largest_move_of_a_film_atom_Å": 0.11, "it_and_its_neighbours_Å": "Ru 0.00 0.00 -3.87; Ti 0.00 0.00 -6.40; Si 2.21 -0.41 -2.69; Si -0.75 2.12 -2.69; Si -1.46 -1.71 -2.69; Si 0.78 2.13 -5.09; Si 1.46 -1.74 -5.09; Si -2.24 -0.39 -5.09; Ti 0.00 0.00 -1.18"}}, {"site_under_the_outermost_atoms_Å": 5.1, "sublattice": "A", "the_guest_lies": "in the site", "formation_energy_eV": {"rev-vdW-DF2": 0.68, "RPBE": 0.64, "BEEF-vdW": 0.6, "r²SCAN+rVV10": 0.75, "range": "0.15 eV, 22% of their mean size", "signs": "agree"}, "in_rev-vdW-DF2": {"move_off_the_site_Å": 0.22, "height_over_the_clean_face's_outermost_atoms_Å": -5.1, "nearest_neighbours_Å": {"Si": [2.47, 2.53, 2.53, 2.57, 2.66], "Ti": [3.02, 3.02, 3.06, 3.06]}, "bader_charge_e": -0.87, "largest_move_of_a_film_atom_Å": 0.12, "it_and_its_neighbours_Å": "Ru 0.00 0.00 -5.10; Si 2.47 0.00 -5.15; Si -0.58 2.46 -5.16; Si -0.58 -2.46 -5.16; Si 0.91 0.00 -2.70; Si 0.89 0.00 -7.61; Ti 1.69 2.18 -3.89; Ti 1.69 -2.19 -3.89; Ti 1.69 -2.18 -6.42; Ti 1.69 2.18 -6.42"}}], "run_times": ["rev-vdW-DF2 single points on a crystal at several volumes in VASP, 3 runs (2 to 16 atoms): 370 to 1,258 s each on 16 vCPUs (AMD EPYC, Intel Xeon).", "RPBE single points on a crystal at several volumes in VASP, 3 runs (2 to 16 atoms): 45 to 595 s each on 16 vCPUs (AMD EPYC).", "BEEF-vdW single points on a crystal at several volumes in VASP, 3 runs (2 to 16 atoms): 384 to 1,285 s each on 16 vCPUs (AMD EPYC, Intel Xeon).", "r²SCAN+rVV10 single points on a crystal at several volumes in VASP, 3 runs (2 to 16 atoms): 132 to 1,272 s each on 16 vCPUs (AMD EPYC, Intel Xeon).", "a search with the learned potential PET-MAD, 5 runs (46 atoms): 32 to 70 s each on 16 vCPUs (AMD EPYC, Intel Xeon).", "rev-vdW-DF2 relaxation of a slab in VASP, with the learned potential PET-MAD choosing the steps, 7 runs (46 atoms): 771 to 1,330 s each on 16 vCPUs (AMD EPYC, Intel Xeon).", "rev-vdW-DF2 single point on a slab in VASP, with Bader's charges by critic2, 5 runs (46 atoms): 585 to 1,152 s each on 16 vCPUs (AMD EPYC, Intel Xeon).", "RPBE, BEEF-vdW and r²SCAN+rVV10 single points on a slab in VASP, 5 runs (46 atoms): 2,876 to 4,043 s each on 16 vCPUs (AMD EPYC).", "rev-vdW-DF2 test for spin in VASP, 5 runs (46 atoms): 1,182 to 6,282 s each on 16 vCPUs (AMD EPYC, Intel Xeon)."]}